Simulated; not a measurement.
{"formula": "Mn2Pt9As", "space_group": "P4/mmm", "property": "relaxed structure and formation energy", "method": {"name": "r²SCAN", "program": "our DFT code", "known_error": "On magnetic metals in our tests, it missed measured formation enthalpies by 0.08 eV per atom and volumes by 2% on average. Its competing phases and elements may have used any of our builds. Put on one zero, their energies agreed within 0.13 meV per atom in nine of ten, but about one magnetic run in fifty ended in another state."}, "notes": ["A learned potential took the relaxation's first steps, and DFT finished it. No distortion of lower symmetry was looked for, except any that an order of spins or orbitals brings, so the crystal may be unstable against one.", "The values with spin–orbit coupling rest on a further run, with no atom moved and the spins started along c. All the others leave it out. In our tests on six compounds, our DFT code and VASP differed by 0.01 eV per atom on average in the coupling's effect on the formation energy.", "The hull is built from a list of measured and predicted phases of these elements, in the same method. Most of those were relaxed by a learned potential and then loosely by DFT, which in a few left the potential's cell as it was.", "In our tests the cohesive energies of 22 transition metals missed by 0.4 eV per atom on average, and a compound carries its elements' errors in proportion.", "The states at the Fermi level are averaged over about 0.1 eV.", "A label such as Pt1 counts that element's sites, in the structure's order.", "Our list of phases has no other structure of this formula, so none was compared.", "r²SCAN can give a metal moments that are too large, or that the real one lacks, and can choose the wrong order."], "caution": "Some of these results are doubtful; see the notes after them.", "structure": {"cell": {"a": 3.91, "c": 11.923}, "sites": [["Mn", "2g", 0, 0, 0.3373], ["Pt", "1c", 0.5, 0.5, 0], ["Pt", "2e", 0, 0.5, 0.5], ["Pt", "2h", 0.5, 0.5, 0.3353], ["Pt", "4i", 0, 0.5, 0.1715], ["As", "1a", 0, 0, 0]], "relaxed_in": "r²SCAN", "before_relaxation": {"source": "a guess, made by putting other elements into a known structure and scaling its cell", "space_group": "P4/mmm", "cell": {"a": 3.932, "c": 11.723}, "sites": [["Mn", "2g", 0, 0, 0.342], ["Pt", "1c", 0.5, 0.5, 0], ["Pt", "2e", 0, 0.5, 0.5], ["Pt", "2h", 0.5, 0.5, 0.3385], ["Pt", "4i", 0, 0.5, 0.1789], ["As", "1a", 0, 0, 0]]}}, "values": {"formation_energy_eV_per_atom": -0.34, "energy_above_hull_meV_per_atom": 88, "cohesive_energy_eV_per_atom": 5.38, "band_gap_eV": 0.0, "states_at_fermi_level_per_eV_per_atom": 0.66, "unenhanced_sommerfeld_coefficient_mJ_per_K2_per_mol_of_atoms": 1.56, "density_g_per_cm3": 17.68, "volume_Å3_per_atom": 15.19, "magnetic_order": "ferromagnetic", "kind_of_order_is_decided_in_this_method": false, "net_moment_μB_per_formula_unit": 10.14, "formation_energy_with_spin_orbit_eV_per_atom": -0.314, "band_gap_with_spin_orbit_eV": 0.0, "states_at_fermi_level_with_spin_orbit_per_eV_per_atom": 0.67, "dimensions_of_bonding": 3, "is_polar": false, "nearest_neighbours_Å": {"Mn–Pt": 2.75, "Pt–As": 2.76, "Pt–Pt": 2.76}, "neighbours": {"Mn": "12 Pt (4 at 2.75, 4 at 2.76 and 4 at 2.78 Å) [cuboctahedron]", "Pt1": "4 As at 2.76 Å and 8 Pt at 2.83 Å", "Pt2": "4 Mn at 2.75 Å and 8 Pt (4 at 2.76 and 4 at 2.77 Å) [cuboctahedron]", "Pt3": "8 Pt (4 at 2.76 and 4 at 2.77 Å) and 4 Mn at 2.76 Å [cuboctahedron]", "Pt4": "8 Pt (6 at 2.76 and 2 at 2.83 Å), 2 Mn at 2.78 Å and 2 As at 2.83 Å", "As": "12 Pt (4 at 2.76 and 8 at 2.83 Å) [AsPt₁₂ cuboctahedron]"}, "shortest_distances_of_other_pairs_Å": {"Mn–Mn": 3.88}, "lowest_mixture_of_other_formulas": [{"formula": "MnPt5As", "space_group": "P4/mmm", "share_of_atoms": 0.583, "formation_energy_eV_per_atom": -0.435, "structure_is_from": "OQMD"}, {"formula": "MnPt5", "space_group": "Cmmm", "share_of_atoms": 0.25, "formation_energy_eV_per_atom": -0.357, "structure_is_from": "Alexandria"}, {"formula": "MnPt3", "space_group": "Pm-3m", "share_of_atoms": 0.167, "formation_energy_eV_per_atom": -0.515, "structure_is_from": "the Materials Project"}], "energy_above_that_mixture_meV_per_atom": 88}, "notes_on_the_results": {"notes": ["Through its 4 As, Pt1 shares edges with 12 Pt, and corners with 20 Pt (Pt–As–Pt 119 to 180°). Through its 2 As, Pt4 shares edges with 3 Pt, and corners with 16 Pt (Pt–As–Pt 58 to 180°). That count leaves out Mn.", "The formation energy is relative to antiferromagnetic δ-Mn (lower in r²SCAN than its usual form), fcc Pt and black As (not its usual form).", "The magnetic order is undecided, since the lowest states are too close to rank with confidence."]}, "run_times": {"relaxation_and_ground_state": ["The learned potential PET-OMat, first guess at the structure, which DFT may not use (12 atoms): 11 s on 4 vCPUs (AMD EPYC).", "Our DFT code, r²SCAN single point, 3 runs (12 atoms, spin-polarised): from 13 s to 18 s (both of those: 256 k-points, light settings) on 4 vCPUs, summing to 49 s.", "Our DFT code, r²SCAN single point, 14 runs (spin-polarised): from 11 s (24 atoms, 128 k-points, light settings) to 2.1 min (48 atoms, 64 k-points, light settings) on 16 vCPUs, summing to 8.6 min.", "Our DFT code, r²SCAN relaxation, 2 runs (spin-polarised, 4 steps): 30 s (12 atoms, 196 k-points) and 98 s (24 atoms, 324 k-points) on 16 vCPUs (Intel Xeon).", "Our DFT code, r²SCAN single point with band energies (12 atoms, 648 k-points, bands at 126 k-points, spin-polarised): 35 s on 16 vCPUs (Intel Xeon).", "Our DFT code, r²SCAN single point with density of states (12 atoms, 128 k-points, 1,024-point k-mesh for the density of states, spin-polarised): 15 s on 16 vCPUs (Intel Xeon).", "Our DFT code, r²SCAN+SOC single point with density of states (12 atoms, 128 k-points, 1,024-point k-mesh for the density of states): 83 s on 16 vCPUs (Intel Xeon).", "Together these used 3.5 vCPU-hours."]}}